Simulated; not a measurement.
{"formula": "Rh3SnBi2", "space_group": "Cmcm", "property": "plasma frequency and Fermi velocity", "method": {"name": "r²SCAN", "program": "The DFT code and BoltzTraP2 26.3.1", "known_error": "In our tests on 28 metals, its plasma frequencies missed the measured ones by 13% in the median and were mostly too high, most of all in the magnets Fe and FeSn, at 1.7 and 2.6 times the measured."}, "notes": ["BoltzTraP2 interpolated the bands from 2592 irreducible k-points. The sums over the Fermi surface are at 300 K, without spin–orbit coupling. The plasma frequency is Drude's, unscreened. All electrons are taken to have one mean free path λ, which isn't calculated. Correlations that make electrons heavier are left out."], "values": {"plasma_frequency_eV": 5.26, "rms_fermi_velocity_1e5_m_per_s": 6.63, "resistivity_times_mean_free_path_1e-16_ohm_m2": 12.3, "lowest_plasma_frequency_eV": 4.58, "highest_plasma_frequency_eV": 5.72, "resistivity_times_mean_free_path_along_best_axis_1e-16_ohm_m2": 10.5, "resistivity_times_mean_free_path_along_worst_axis_1e-16_ohm_m2": 15.4}, "structure": {"cell": {"a": 12.159, "b": 7.063, "c": 5.683}, "sites": [["Rh", "4a", 0, 0, 0], ["Rh", "8e", 0.34, 0, 0], ["Sn", "4c", 0, 0.3303, 0.25], ["Bi", "8g", 0.1673, 0.833, 0.25]], "relaxed_in": "r²SCAN", "starting_structure": "a calculated one from the Alexandria database"}, "ground_state": {"method": "r²SCAN", "program": "dft", "energy_above_hull_meV_per_atom": 8, "magnetic_order": "none"}, "notes_on_the_results": {"notes": ["The plasma frequency is 5.72 eV along b, 5.40 along a and 4.58 along c, with a root mean square of 5.26. On their own k-mesh, these sums have 0.49 states per eV and atom at the Fermi level.", "The resistivity times λ is 10.5 × 10⁻¹⁶ Ω m² along b, 11.8 along a and 15.4 along c, with a harmonic mean of 12.3."]}, "run_times": {"this_property": ["r²SCAN single point with band energies, 11 runs (12 atoms, 192 k-points): from 21 s (bands at 60 k-points) to 97 s (bands at 864 k-points) on 16 vCPUs (Intel Xeon), summing to 8.1 min.", "BoltzTraP2, band interpolation and Boltzmann transport, 5 runs (12 atoms): from 5 s (7 bands, 60 irreducible k-points) to 38 s (7 bands, 2,592 irreducible k-points) on 4 vCPUs (Intel Xeon), summing to 67 s.", "Together these used 2.2 vCPU-hours."]}}